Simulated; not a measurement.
{"formula": "Cu2HgGeTeS3", "space_group": "Cm", "property": "Seebeck coefficient against doping and temperature", "of": {"carriers": "electrons"}, "method": {"name": "Boltzmann equation at a constant relaxation time, on HSE06's bands with spin–orbit coupling, as our own script fitted them to its levels and r²SCAN's", "program": "The DFT code and BoltzTraP2 26.3.1", "known_error": "In our tests on 16 doped crystals with gaps under 1 eV in r²SCAN, it missed 66 measured coefficients by 20 μV/K in the median, and nine in ten by under 70."}, "notes": ["BoltzTraP2 interpolated the bands from 563 k-points that symmetry leaves distinct, and misses further points near the edges by about 2 meV.", "Each mass is that of one parabolic band with as many electrons and the same conductivity or Seebeck coefficient. Those are of the electrons alone, and count the undoped crystal's own among them.", "The values without an axis are for grains of all orientations side by side. In so low a symmetry the axes are the conductivity's principal ones, which are found anew at each doping and temperature.", "While one sign of carrier conducts, the coefficient depends on how the relaxation time changes with energy, and not on its length. The second set of values has scattering in proportion to the density of states, which in doped crystals missed measurements by more, nearly always falling short, and sometimes had the wrong sign.", "Doping only moves the Fermi level in the static crystal's bands, which is crude at 10²¹ per cm³. Phonon drag and polarons are left out, and whether the crystal can be so doped or so heated isn't calculated.", "The remaining notes are on the crystal's structure and ground state.", "r²SCAN puts Cu's and Ag's filled d levels too high, so such a compound's gap is typically 0.6 to 1.1 eV too narrow, and can close."], "caution": "Some of these results are doubtful; see the notes after them.", "structure": {"cell": {"a": 8.054, "b": 8.013, "c": 6.686, "beta": 125.65}, "sites": [["Cu", "4b", 0, 0.223, 0], ["Hg", "2a", 0.4894, 0, 0.4715], ["Ge", "2a", 0.9614, 0, 0.4617], ["Te", "2a", 0.3535, 0, 0.764], ["S", "2a", 0.8818, 0, 0.7364], ["S", "4b", 0.3461, 0.2755, 0.2049]], "relaxed_in": "r²SCAN", "starting_structure": "a calculated one from the Open Quantum Materials Database"}, "values": {"net_doping_per_cm3": [1e+18, 1e+19, 1e+20, 1e+21], "seebeck_coefficient_microvolt_per_K": {"300 K": [-234, -88, -44, null], "600 K": [-345, -178, -85, null], "900 K": [-408, -250, -123, null]}, "seebeck_coefficient_with_scattering_by_density_of_states_microvolt_per_K": {"300 K": [-185, -34, -13, null], "600 K": [-264, -85, -20, null], "900 K": [-318, -138, -32, null]}, "seebeck_coefficient_by_axis_microvolt_per_K": {"best conducting": {"300 K": [-230, -92, -48, null], "600 K": [-354, -187, -93, null], "900 K": [-410, -262, -132, null]}, "second": {"300 K": [-238, -85, -43, null], "600 K": [-338, -173, -83, null], "900 K": [-407, -246, -120, null]}, "third": {"300 K": [-237, -88, -40, null], "600 K": [-344, -172, -78, null], "900 K": [-407, -238, -114, null]}}, "conductivity_over_relaxation_time_1e18_per_ohm_m_s": {"300 K": [0.2, 1.8, 11, null], "600 K": [0.17, 1.6, 11, null], "900 K": [0.16, 1.4, 11, null]}, "conductivity_over_relaxation_time_by_axis_1e18_per_ohm_m_s": {"best conducting": {"300 K": [0.21, 1.8, 14, null], "600 K": [0.18, 1.7, 13, null], "900 K": [0.17, 1.5, 13, null]}, "second": {"300 K": [0.2, 1.8, 11, null], "600 K": [0.18, 1.6, 11, null], "900 K": [0.15, 1.4, 10, null]}, "third": {"300 K": [0.19, 1.7, 9.7, null], "600 K": [0.16, 1.5, 9.3, null], "900 K": [0.14, 1.3, 8.7, null]}}, "undoped_seebeck_coefficient_microvolt_per_K": {"600 K": -427, "900 K": -292}, "undoped_seebeck_coefficient_with_scattering_by_density_of_states_microvolt_per_K": {"600 K": -661, "900 K": -430}, "undoped_seebeck_coefficient_by_axis_microvolt_per_K": {"best conducting": {"600 K": -275, "900 K": -190}, "second": {"600 K": -456, "900 K": -318}, "third": {"600 K": -598, "900 K": -407}}, "undoped_conductivity_over_relaxation_time_1e18_per_ohm_m_s": {"600 K": 0.0017, "900 K": 0.046}, "undoped_conductivity_over_relaxation_time_by_axis_1e18_per_ohm_m_s": {"best conducting": {"600 K": 0.0019, "900 K": 0.055}, "second": {"600 K": 0.0017, "900 K": 0.044}, "third": {"600 K": 0.0014, "900 K": 0.039}}, "undoped_carriers_of_each_sign_per_cm3": {"600 K": 8000000000000000.0, "900 K": 2.6e+17}, "fermi_level_above_the_conduction_band_bottom_eV": {"300 K": [0.0, 0.11, 0.33, null], "600 K": [-0.07, 0.08, 0.31, null], "900 K": [-0.17, 0.02, 0.29, null]}, "conductivity_mass_in_electron_masses": {"300 K": [0.14, 0.16, 0.25, null], "600 K": [0.16, 0.18, 0.25, null], "900 K": [0.19, 0.21, 0.27, null]}, "seebeck_mass_in_electron_masses": {"300 K": [0.13, 0.14, 0.32, null], "600 K": [0.16, 0.18, 0.32, null], "900 K": [0.21, 0.23, 0.34, null]}, "highest_power_factor_over_relaxation_time_1e10_W_per_m_K2_s": {"300 K": 2.3, "600 K": 8.1, "900 K": 17}, "doping_at_that_power_factor_per_cm3": {"300 K": 7e+19, "600 K": 1e+20, "900 K": 3e+20}, "seebeck_coefficient_at_that_power_factor_microvolt_per_K": {"300 K": -52, "600 K": -83, "900 K": -80}, "with_a_coefficient_of_at_least_100_microvolt_per_K": {"highest_power_factor_over_relaxation_time_1e10_W_per_m_K2_s": {"300 K": 1.4, "600 K": 7.9, "900 K": 17}, "doping_at_that_power_factor_per_cm3": {"300 K": 4e+18, "600 K": 7e+19, "900 K": 2e+20}, "seebeck_coefficient_at_that_power_factor_microvolt_per_K": {"300 K": -130, "600 K": -100, "900 K": -101}}, "gap_of_these_bands_eV": 0.8}, "ground_state": {"method": "r²SCAN", "program": "dft", "energy_above_hull_meV_per_atom": 73, "magnetic_order": "none"}, "notes_on_the_results": {"notes": ["The bands are r²SCAN's, corrected by a fit to HSE06's own levels at 52 k-points. Near the edges the fit misses a point that is left out of it by about 12 meV, on average.", "The bands have a gap of 0.80 eV, against a gap of 0.18 eV in r²SCAN with spin–orbit coupling. HSE06 was made self-consistent on a thin k-mesh, which can widen a narrow gap by about 0.05 eV.", "Within 0.3 eV of their bottom, the conduction bands have minima at Γ (one valley) and at the zone-boundary point k = (0, 1, 0) (one valley, 0.18 eV higher). Here k is in the reciprocal axes of the conventional cell. Near the valence band's top the fit misses one of HSE06's own levels by 50 meV. Valleys with a barrier of under 15 meV between them count as one.", "The undoped crystal's own electrons and holes change the coefficient by 10 μV/K or more up to 10¹⁸ per cm³ at 900 K, and the second set's often at heavier doping and lower temperature too. Those values hang on the gap, and on giving electrons and holes the same relaxation time.", "The undoped values hang on the gap, and the coefficient above all on the assumption that electrons and holes have the same relaxation time. At 600 K they hold only for a perfect crystal, since a real one's defects can outnumber so few carriers. At 300 K the gap is too wide for the sums to give them.", "A null Seebeck coefficient at one doping is where the Fermi level would lie over 0.5 eV beyond the gap, which wasn't calculated.", "The highest power factor is sought among the dopings of 10¹⁷ to 10²¹ per cm³ that give the coefficient the carriers' own sign, and leave the Fermi level within 0.5 eV of the gap. At 900 K it is still rising at one of those limits. At 300, 600 and 900 K its coefficient is under 100 μV/K in size, so the carriers' own conduction of heat would leave a poor thermoelectric."]}, "run_times": {"this_property": ["r²SCAN+SOC single point with band energies, 8 runs (8 atoms, 5×5×5 k-mesh): from 9 s (bands at 11 k-points) to 75 s (bands at 134 k-points) on 16 vCPUs, summing to 5.8 min.", "Gaussian-process model of a hybrid's correction to the bands, 4 runs: 4 to 6 s each on 4 vCPUs (AMD EPYC), summing to 18 s.", "HSE06+SOC single point with band energies, 3 runs (8 atoms, 3×3×3 k-mesh, light settings): from 53 s (bands at 18 k-points) to 91 s (bands at 12 k-points) on 16 vCPUs, summing to 3.3 min.", "BoltzTraP2, band interpolation and Boltzmann transport (8 atoms, 10 bands, 563 irreducible k-points): 50 s on 4 vCPUs (AMD EPYC).", "BoltzTraP2, band interpolation and search for valleys (8 atoms, 10 bands, 563 irreducible k-points): 50 s on 4 vCPUs (AMD EPYC).", "Together these used 2.6 vCPU-hours."]}}